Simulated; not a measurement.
{"material": "amorphous SiO₂/largely crystalline HfO₂ with an oxide layer of 50% Sr and 50% Y", "family": "dipole layers between amorphous silica and largely crystalline hafnia", "design": {"dopant": "Sr", "codopant": "Y", "share": 50}, "added_cations_1e14_per_cm2": {"Sr": 3.63, "Y": 3.63}, "method": "Learned potentials made this structure. NEP89 quenched the two films, and PET-MAD relaxed them, and then, with every mass set to 25 u, melted the middle of the stack at 5000 K, held it at 3200 K for 4.5 ps, cooled it to 1400 K in 9 ps and then to 100 K, and relaxed it. r²SCAN at 500 eV (PAW, Γ point, dipole correction) then relaxed it for up to 12 steps, towards 0.12 eV/Å. Atoms tagged 0 stayed where the potentials put them, and those tagged 2 moved as one body. The undoped stacks' and crystalline oxides' values were calculated beforehand in the DFT code, with the same PAW files. A threshold shift is the vacuum step of a blank, which is the same stack with a layer of HfO₂, less this stack's.", "check_against_measurements": "This method missed its check: for six elements, differences between mean shifts were 0.32 V off, where 0.25 was allowed and predicting no change gives 0.44. That supports a large change's direction, and not its size. The other quantities are unchecked. Measured with Sr alone, in other stacks: the most negative of five caps of unknown dose (Kirsch et al., Applied Physics Letters, 2008), whose shifts were 0.25 to 0.6 V in size (Sivasubramani et al., VLSI Symposium 2007). Measured with Y alone, in other stacks: −0.14 V for 0.1 nm of its oxide, and −0.22 V for 0.7 nm (Zheng et al., IEEE Transactions on Electron Devices, 2022).", "limits": "There is no silicon channel, gate metal or fixed charge, and the layer was put at the interface by hand. The potentials have no explicit long-range electrostatics. PET-MAD's energies favour large dipoles more than r²SCAN's do, so it probably exaggerates differences between layers. The slab's free faces can set its gap. The melt's height is fixed by an assumed volume for each oxide, which the added thickness mostly repeats.", "note": "This is one small glass. Its step scatters from glass to glass by 0.6 to 1.2 V, depending on the layer, so only the mean of many is a prediction. A state's shares are as the DFT code divides it among the atoms, and another division would give other shares.", "zero_of_the_shifts": "The blank only adds HfO₂ to HfO₂, which should shift nothing, yet its vacuum step lies 0.26 ± 0.05 V from that of the stack with no layer, for an unknown cause. So the zero of these shifts is unsure by about that much, and those from the blank were mostly more negative than the measured ones.", "threshold_shift_of_all_cells_V": {"mean": -0.611, "standard_error": 0.078, "cells": 128, "mean_from_the_stack_with_no_layer": -0.346}, "r2SCAN": {"vacuum_step_hafnia_less_silica_eV": -0.685, "slab_gap_eV": 4.388, "highest_filled_state_shares": {"Si": 0.0, "O": 0.95, "Hf": 0.03, "Y": 0.01, "Sr": 0.01}, "lowest_empty_state_shares": {"Si": 0.03, "O": 0.43, "Hf": 0.53, "Y": 0.0, "Sr": 0.01}, "threshold_shift_V": -0.931, "largest_force_left_eV_per_angstrom": 0.041, "dopants": {"Sr": {"effective_coordination_number": 6.19, "oxygen_bond_angstrom": 2.554, "share_of_its_oxygens_on_Si": 0.44, "share_of_its_oxygens_on_Hf": 0.64}, "Y": {"effective_coordination_number": 5.66, "oxygen_bond_angstrom": 2.273, "share_of_its_oxygens_on_Si": 0.5, "share_of_its_oxygens_on_Hf": 0.61}}, "Si_O_Si_bridges": 40, "oxygens_on_one_Si": 15, "O_O_bonds": 0}, "structure_from_the_learned_potentials": {"cell_angstrom": [10.5, 10.5, 29.0], "elements": "Si O Si O O O O O O Si O O O O Si Si O Si O Si O O O O Si O Si Si O O Si O O Si Si Si O O O Si O Si O O O Si Si Si Si O O O O O O O O O O O Si Si O O Si O O Si O O O O Hf O O O O O O O O O O O Hf Hf Hf O Hf O O O O O Hf Hf O O Hf O Hf O O O Hf O O O O Hf Hf O O Hf O O O O Hf Hf O O Hf Hf O O Hf O O Hf O O O Hf Hf O O O Hf O Hf O Hf O O Y O O O Y O Sr Y O O Sr O O O Sr Sr Y", "tags": "111010101100101011100001100001100000100110101101111001101110001000011100111121222112111212221112212122221211222122212111211211122111122112212222111111111111111111", "positions_angstrom": [[4.747, 9.906, 11.414], [10.476, 1.261, 10.388], [5.124, 9.425, 14.263], [9.895, 1.526, 6.088], [7.118, 2.867, 14.345], [2.95, 8.216, 5.366], [5.994, 0.19, 14.67], [3.954, 6.67, 8.791], [10.148, 2.945, 12.727], [10.059, 1.513, 12.003], [7.539, 0.433, 5.32], [5.524, 9.154, 5.291], [1.241, 7.596, 11.803], [8.316, 4.594, 7.732], [7.762, 10.269, 11.516], [4.426, 3.384, 8.614], [3.473, 4.246, 15.201], [7.256, 4.205, 8.843], [2.142, 2.523, 10.245], [0.412, 2.685, 6.631], [1.203, 8.597, 7.277], [1.874, 0.763, 8.256], [1.94, 2.366, 6.215], [5.024, 5.724, 13.675], [6.511, 6.414, 14.01], [10.326, 4.081, 6.066], [7.068, 9.426, 5.761], [8.041, 10.284, 8.361], [0.317, 2.795, 8.26], [4.22, 9.418, 12.898], [3.478, 2.126, 11.056], [9.375, 7.399, 7.312], [2.1, 6.208, 6.86], [9.219, 7.242, 5.694], [4.06, 9.236, 6.021], [2.875, 1.327, 7.066], [3.751, 0.536, 10.838], [3.12, 4.274, 8.286], [8.546, 5.795, 5.369], [0.905, 5.859, 14.751], [6.178, 0.04, 11.795], [1.636, 7.568, 6.088], [8.465, 9.077, 12.296], [5.764, 4.244, 8.261], [7.525, 4.003, 10.326], [3.742, 5.71, 14.679], [8.265, 1.59, 6.197], [3.948, 8.282, 9.04], [1.34, 7.541, 10.239], [4.636, 2.963, 10.172], [7.736, 10.079, 9.888], [0.289, 7.352, 5.161], [3.415, 0.221, 6.022], [7.479, 5.607, 13.056], [2.481, 8.571, 9.657], [9.588, 9.929, 8.025], [7.132, 6.305, 15.545], [4.936, 8.781, 10.241], [8.447, 1.183, 11.909], [7.849, 1.303, 7.775], [10.303, 8.498, 8.075], [2.657, 5.803, 8.335], [1.575, 6.077, 9.511], [7.112, 9.356, 7.393], [8.732, 4.411, 6.188], [4.313, 8.902, 7.572], [8.168, 8.371, 5.16], [1.047, 1.776, 9.307], [3.653, 2.587, 12.554], [10.432, 8.08, 9.614], [4.19, 2.051, 7.711], [7.878, 3.098, 5.695], [6.234, 1.891, 15.824], [8.873, 3.909, 16.459], [9.323, 0.614, 18.175], [0.539, 8.686, 15.15], [0.726, 4.263, 23.839], [4.289, 6.274, 20.192], [4.228, 4.264, 23.839], [0.728, 9.512, 23.84], [9.48, 1.854, 21.83], [4.487, 3.045, 18.996], [2.883, 7.964, 18.033], [7.728, 9.511, 23.839], [7.679, 9.79, 18.344], [5.804, 7.628, 16.615], [6.142, 7.152, 19.765], [4.229, 9.512, 23.839], [2.417, 6.742, 19.532], [5.979, 9.829, 22.02], [5.976, 1.856, 21.83], [9.479, 9.829, 22.019], [7.812, 8.404, 19.836], [1.034, 6.464, 16.306], [2.266, 8.253, 16.16], [2.477, 8.362, 23.41], [4.225, 7.072, 23.777], [6.41, 0.901, 17.786], [9.479, 3.112, 23.412], [0.698, 4.274, 14.957], [4.228, 5.697, 22.309], [7.73, 4.262, 23.84], [7.73, 7.07, 23.78], [4.23, 1.822, 23.787], [9.522, 7.127, 19.655], [2.478, 4.581, 22.021], [4.438, 0.578, 20.161], [2.086, 2.771, 17.239], [9.479, 4.576, 22.017], [5.978, 3.112, 23.413], [9.479, 8.361, 23.411], [7.619, 0.613, 20.176], [0.728, 7.07, 23.784], [4.23, 0.45, 22.314], [2.472, 7.108, 21.826], [0.816, 8.296, 19.738], [0.729, 1.821, 23.785], [2.571, 5.109, 18.308], [7.605, 4.578, 17.837], [0.504, 9.924, 18.608], [2.48, 1.859, 21.832], [5.678, 8.686, 18.385], [9.291, 1.953, 19.712], [2.478, 3.114, 23.414], [0.625, 0.781, 20.105], [9.217, 6.048, 17.921], [3.848, 3.703, 17.182], [5.98, 4.579, 22.022], [5.979, 7.105, 21.828], [5.904, 1.851, 19.704], [7.727, 5.873, 20.146], [9.538, 8.627, 18.034], [7.602, 3.134, 19.261], [7.73, 0.447, 22.312], [0.728, 5.699, 22.31], [10.385, 3.384, 19.096], [7.468, 8.813, 16.534], [7.728, 1.82, 23.782], [0.73, 0.449, 22.313], [0.66, 5.824, 20.179], [7.73, 5.696, 22.31], [9.482, 7.104, 21.828], [5.978, 8.362, 23.41], [2.479, 9.833, 22.022], [4.296, 1.908, 16.081], [10.483, 8.799, 13.005], [6.041, 3.699, 16.878], [1.742, 10.033, 17.092], [0.433, 0.438, 12.856], [9.258, 7.501, 16.132], [6.213, 6.186, 17.968], [3.986, 0.06, 17.814], [0.509, 4.371, 17.312], [6.045, 8.025, 14.211], [4.065, 6.658, 15.954], [6.074, 3.533, 12.275], [4.139, 9.14, 15.584], [9.996, 6.404, 14.169], [2.332, 6.34, 14.082], [2.165, 3.016, 19.838], [2.119, 2.242, 14.435], [8.931, 4.123, 14.154]]}, "structure_after_r2SCAN": {"cell_angstrom": [10.5, 10.5, 29.0], "elements": "Si O Si O O O O O O Si O O O O Si Si O Si O Si O O O O Si O Si Si O O Si O O Si Si Si O O O Si O Si O O O Si Si Si Si O O O O O O O O O O O Si Si O O Si O O Si O O O O Hf O O O O O O O O O O O Hf Hf Hf O Hf O O O O O Hf Hf O O Hf O Hf O O O Hf O O O O Hf Hf O O Hf O O O O Hf Hf O O Hf Hf O O Hf O O Hf O O O Hf Hf O O O Hf O Hf O Hf O O Y O O O Y O Sr Y O O Sr O O O Sr Sr Y", "tags": "111010101100101011100001100001100000100110101101111001101110001000011100111121222112111212221112212122221211222122212111211211122111122112212222111111111111111111", "positions_angstrom": [[4.752, 9.88, 11.359], [10.476, 1.139, 10.331], [5.202, 9.099, 14.158], [9.895, 1.526, 6.088], [7.198, 2.526, 14.293], [2.95, 8.216, 5.366], [6.129, -0.186, 14.588], [3.954, 6.67, 8.791], [10.226, 2.784, 12.645], [10.082, 1.362, 11.944], [7.539, 0.433, 5.32], [5.524, 9.154, 5.291], [1.251, 7.526, 11.802], [8.316, 4.594, 7.732], [7.723, 10.208, 11.494], [4.426, 3.384, 8.614], [3.552, 3.897, 15.138], [7.268, 4.097, 8.811], [2.104, 2.494, 10.265], [0.412, 2.685, 6.631], [1.203, 8.597, 7.277], [1.874, 0.763, 8.256], [1.94, 2.366, 6.215], [5.071, 5.344, 13.526], [6.543, 6.062, 13.835], [10.326, 4.081, 6.066], [7.068, 9.426, 5.761], [8.041, 10.284, 8.361], [0.317, 2.795, 8.26], [4.297, 9.258, 12.802], [3.453, 2.066, 11.036], [9.375, 7.399, 7.312], [2.1, 6.208, 6.86], [9.219, 7.242, 5.694], [4.06, 9.236, 6.021], [2.875, 1.327, 7.066], [3.711, 0.472, 10.789], [3.12, 4.274, 8.286], [8.546, 5.795, 5.369], [0.965, 5.491, 14.62], [6.147, 0.118, 11.716], [1.636, 7.568, 6.088], [8.353, 8.974, 12.263], [5.764, 4.244, 8.261], [7.573, 3.672, 10.235], [3.792, 5.333, 14.529], [8.265, 1.59, 6.197], [3.957, 8.274, 9.032], [1.349, 7.524, 10.237], [4.604, 2.918, 10.158], [7.722, 10.028, 9.872], [0.289, 7.352, 5.161], [3.415, 0.221, 6.022], [7.527, 5.259, 12.894], [2.499, 8.553, 9.674], [9.588, 9.929, 8.025], [7.174, 5.95, 15.363], [4.989, 8.772, 10.185], [8.457, 1.093, 11.886], [7.849, 1.303, 7.775], [10.303, 8.498, 8.075], [2.657, 5.803, 8.335], [1.566, 6.073, 9.494], [7.112, 9.356, 7.393], [8.732, 4.411, 6.188], [4.313, 8.902, 7.572], [8.168, 8.371, 5.16], [1.034, 1.754, 9.297], [3.678, 2.437, 12.548], [10.449, 8.091, 9.615], [4.19, 2.051, 7.711], [7.878, 3.098, 5.695], [6.324, 1.52, 15.748], [8.939, 3.538, 16.394], [9.391, 0.218, 18.029], [0.579, 8.352, 15.039], [0.813, 3.842, 23.696], [4.377, 5.872, 20.045], [4.315, 3.843, 23.696], [0.814, 9.092, 23.696], [9.566, 1.433, 21.686], [4.549, 2.637, 18.909], [2.986, 7.577, 17.884], [7.814, 9.09, 23.695], [7.758, 9.379, 18.227], [5.869, 7.241, 16.478], [6.223, 6.749, 19.62], [4.316, 9.091, 23.696], [2.512, 6.355, 19.39], [6.065, 9.408, 21.876], [6.063, 1.435, 21.687], [9.566, 9.408, 21.875], [7.898, 7.982, 19.709], [1.126, 6.12, 16.164], [2.334, 7.89, 16.024], [2.564, 7.941, 23.267], [4.311, 6.651, 23.634], [6.486, 0.499, 17.674], [9.566, 2.691, 23.269], [0.747, 3.918, 14.889], [4.315, 5.276, 22.166], [7.817, 3.842, 23.697], [7.817, 6.65, 23.636], [4.316, 1.401, 23.643], [9.623, 6.736, 19.521], [2.564, 4.16, 21.878], [4.526, 0.152, 20.028], [2.168, 2.391, 17.108], [9.566, 4.155, 21.874], [6.065, 2.691, 23.27], [9.566, 7.94, 23.267], [7.705, 0.183, 20.038], [0.815, 6.649, 23.64], [4.316, 0.029, 22.17], [2.559, 6.687, 21.682], [0.91, 7.902, 19.586], [0.816, 1.4, 23.642], [2.673, 4.727, 18.164], [7.701, 4.186, 17.798], [0.571, 9.537, 18.466], [2.567, 1.438, 21.688], [5.753, 8.286, 18.259], [9.368, 1.54, 19.578], [2.565, 2.693, 23.271], [0.706, 0.375, 19.965], [9.316, 5.669, 17.795], [3.943, 3.326, 17.095], [6.066, 4.159, 21.878], [6.066, 6.684, 21.684], [5.984, 1.439, 19.578], [7.802, 5.442, 19.982], [9.61, 8.234, 17.913], [7.676, 2.709, 19.183], [7.816, 0.026, 22.169], [0.814, 5.278, 22.166], [10.448, 2.978, 18.961], [7.535, 8.416, 16.4], [7.815, 1.4, 23.638], [0.816, 0.028, 22.17], [0.753, 5.422, 20.021], [7.817, 5.275, 22.167], [9.568, 6.684, 21.684], [6.065, 7.941, 23.266], [2.566, 9.412, 21.879], [4.39, 1.534, 15.978], [10.397, 8.632, 12.971], [6.131, 3.312, 16.828], [1.82, 9.656, 16.974], [0.402, 0.238, 12.786], [9.318, 7.114, 16.022], [6.312, 5.802, 17.814], [4.065, -0.349, 17.702], [0.6, 4.008, 17.204], [6.058, 7.671, 14.025], [4.112, 6.342, 15.76], [6.21, 3.085, 12.191], [4.193, 8.81, 15.445], [10.038, 6.035, 14.081], [2.379, 5.908, 13.894], [2.228, 2.594, 19.706], [2.19, 1.904, 14.43], [8.963, 3.838, 14.106]]}, "run_times": ["melt and quench of 2 cells with the learned potential PET-MAD, 64 runs (162 atoms): 1,998 to 7,492 s each on 4 vCPUs (AMD EPYC, Intel Xeon).", "r²SCAN relaxation, 128 runs (162 atoms): 122 to 1,138 s each on 16 vCPUs (AMD EPYC, Intel Xeon).", "HSE06 single point, 4 runs (162 atoms): 464 to 1,174 s each on 16 vCPUs (AMD EPYC, Intel Xeon)."]}